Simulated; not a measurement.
{"formula": "AgH2As3O9", "space_group": "P-1", "property": "orbital make-up of the electronic states", "method": {"name": "r²SCAN, with Löwdin's projections of the states", "program": "our DFT code", "known_error": "In our tests on 61 crystals, our DFT code and VASP agreed within 0.05 eV on a centre and 1 point on a share nine times in ten, but another choice of orbitals often changes a share by 10 to 60% of itself, and typically moves a centre by 0.1 eV, or by 0.3 for an early metal's d and 0.7 for a metal's p."}, "notes": ["Our DFT code projects the states on free atoms' orbitals, made orthogonal by Löwdin's method, and our own script averages over energy, so counts and shares are approximate.", "A shell's centre is the mean energy of the middle 80% of its filled states, over all its element's atoms, and its marks are the means around their 10% and 90% points. Its count includes its share of the bonds, so a formally empty shell has one too.", "Energies are from the valence-band top, and states are counted down to −12 eV, or −17 for As 4s. A shell may have gaps between its marks, so its centre is a mean and needn't be a level. Weight in a distant band can pull a mark far out, and the centre too.", "The shares of the highest filled and the lowest empty state are means over any states that are degenerate with them. Those within 0.3 eV can differ, since a flatter band nearby can outweigh that state.", "The rest of the states lies in shells that aren't named, such as most elements' outer s, or in no orbital, as between the atoms. At the lowest empty state it is so large that the named shells are a poor description. Most metals' empty p shells aren't projected on, so their neighbours' counts and shares take in part of that weight.", "The remaining notes are on the crystal's structure and ground state.", "r²SCAN puts Cu's and Ag's filled d levels too high, so such a compound's gap is typically 0.8 to 1.5 eV too narrow, and can close."], "caution": "Some of these results are doubtful; see the notes after them.", "values": {"filled_shells": {"Ag 4d": {"electrons_per_atom": 9.9, "centre_eV": -1.01, "lower_mark_eV": -2.8, "upper_mark_eV": -0.3}, "H 1s": {"electrons_per_atom": 0.3, "centre_eV": -8.33, "lower_mark_eV": -11.0, "upper_mark_eV": -5.7}, "As 4s": {"electrons_per_atom": 0.6, "centre_eV": -11.11, "lower_mark_eV": -13.1, "upper_mark_eV": -7.4}, "As 4p": {"electrons_per_atom": 1.2, "centre_eV": -6.92, "lower_mark_eV": -9.2, "upper_mark_eV": -4.2}, "O 2p": {"electrons_per_atom": 4.8, "centre_eV": -4.37, "lower_mark_eV": -8.2, "upper_mark_eV": -2.3}}, "shares_within_0.3_eV_of_the_valence_band_top_percent": {"Ag 4d": 71, "O 2p": 24, "As 4p": 2, "the rest": 3}, "shares_within_0.3_eV_of_the_conduction_band_bottom_percent": {"As 4s": 34, "O 2p": 24, "H 1s": 4, "As 4p": 1, "the rest": 36}, "shares_of_the_highest_filled_state_percent": {"Ag 4d": 68, "O 2p": 27, "As 4p": 2, "the rest": 2}, "shares_of_the_lowest_empty_state_percent": {"As 4s": 33, "O 2p": 21, "H 1s": 4, "As 4p": 1, "the rest": 40}}, "structure": {"cell": {"a": 7.197, "b": 7.673, "c": 7.914, "alpha": 110.82, "beta": 106.55, "gamma": 105.59}, "sites": [["Ag", "2i", 0.2012, 0.175, 0.4598], ["H", "2i", 0.1463, 0.8179, 0.8944], ["H", "2i", 0.3669, 0.6303, 0.5719], ["As", "2i", 0.1278, 0.6501, 0.3319], ["As", "2i", 0.3166, 0.1685, 0.0484], ["As", "2i", 0.3441, 0.564, 0.0234], ["O", "2i", 0.099, 0.8541, 0.4566], ["O", "2i", 0.1054, 0.5561, 0.8534], ["O", "2i", 0.1159, 0.9308, 0.8815], ["O", "2i", 0.1853, 0.316, 0.0016], ["O", "2i", 0.2174, 0.5319, 0.4637], ["O", "2i", 0.3073, 0.715, 0.2356], ["O", "2i", 0.405, 0.2095, 0.281], ["O", "2i", 0.4122, 0.4332, 0.8207], ["O", "2i", 0.4888, 0.8131, 0.0394]], "relaxed_in": "r²SCAN", "starting_structure": "a measured one from the Crystallography Open Database"}, "ground_state": {"method": "r²SCAN", "program": "our DFT code", "energy_above_hull_meV_per_atom": 0, "magnetic_order": "none"}, "notes_on_the_results": {"notes": ["What a shell has below the lowest energy that is counted, as in the 2s bands of N, O and F, is left out, so its count can be short. That limit may run through a band here, so the marks and centres of H 1s may depend on it."]}, "run_times": {"this_property": ["Our DFT code, r²SCAN single point with density of states (30 atoms, 4×4×4 k-mesh, 9×9×9 k-mesh for the density of states): 2.5 min on 16 vCPUs (AMD EPYC)."]}}